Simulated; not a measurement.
{"formula": "LaPdPt", "space_group": "Imma", "property": "plasma frequency and Fermi velocity", "method": {"name": "r²SCAN", "program": "The DFT code and BoltzTraP2 26.3.1", "known_error": "In our tests on 28 metals, its plasma frequencies missed the measured ones by 13% in the median and were mostly too high, most of all in the magnets Fe and FeSn, at 1.7 and 2.6 times the measured."}, "notes": ["BoltzTraP2 interpolated the bands from 677 irreducible k-points. The sums over the Fermi surface are at 300 K, without spin–orbit coupling. The plasma frequency is Drude's, unscreened. All electrons are taken to have one mean free path λ, which isn't calculated. Correlations that make electrons heavier are left out."], "structure": {"cell": {"a": 5.5, "b": 5.549, "c": 7.845}, "sites": [["La", "4e", 0, 0.25, 0.6263], ["Pd", "4c", 0.25, 0.25, 0.25], ["Pt", "4a", 0, 0, 0]], "relaxed_in": "r²SCAN", "starting_structure": "a calculated one from the Alexandria database"}, "values": {"plasma_frequency_eV": 3.32, "rms_fermi_velocity_1e5_m_per_s": 4.62, "resistivity_times_mean_free_path_1e-16_ohm_m2": 21.6, "lowest_plasma_frequency_eV": 3.25, "highest_plasma_frequency_eV": 3.35, "resistivity_times_mean_free_path_along_best_axis_1e-16_ohm_m2": 21.4, "resistivity_times_mean_free_path_along_worst_axis_1e-16_ohm_m2": 21.9}, "ground_state": {"method": "r²SCAN", "program": "dft", "energy_above_hull_meV_per_atom": 47, "magnetic_order": "none"}, "notes_on_the_results": {"notes": ["The plasma frequency is 3.35 eV along a, 3.34 along b and 3.25 along c, with a root mean square of 3.32. On their own k-mesh, these sums have 0.39 states per eV and atom at the Fermi level.", "The resistivity times λ is 21.4 × 10⁻¹⁶ Ω m² along a, 21.7 along c and 21.9 along b, with a harmonic mean of 21.6."]}, "run_times": {"this_property": ["r²SCAN single point with band energies (6 atoms, 7×7×7 k-mesh, bands at 102 k-points): 18 s on 4 vCPUs (AMD EPYC).", "r²SCAN single point with band energies, 4 runs (6 atoms, 7×7×7 k-mesh): from 8 s (bands at 280 k-points) to 12 s (bands at 677 k-points) on 16 vCPUs (AMD EPYC), summing to 42 s.", "BoltzTraP2, band interpolation and Boltzmann transport, 3 runs (6 atoms, 6 bands): from 3 s (102 irreducible k-points) to 6 s (677 irreducible k-points) on 4 vCPUs (AMD EPYC), summing to 13 s.", "Together these used 13 vCPU-minutes."]}}